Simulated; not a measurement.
{"formula": "RbOsHBr6", "space_group": "P1", "property": "effective masses", "method": {"name": "r²SCAN+rVV10 without spin–orbit coupling or phonons, as the bare bands' conductivity masses, averaged over each edge's carriers at 300 K", "program": "The DFT code and BoltzTraP2 26.3.1"}, "notes": ["A carrier's mass is the harmonic mean over directions.", "The distance to the next band is the least at one k-point, among the states within 0.1 eV of the edge.", "Spin–orbit coupling on its heavy atoms can change the masses markedly.", "The moments are held in their order, which a real crystal may have lost at 300 K. Another order, even of nearly the same energy, can halve or double a heavy mass.", "Values are capped at 50 mₑ. A heavier mass is only rough, and the interpolation's noise can make it far too light.", "The remaining notes are on the crystal's structure and ground state.", "Without a U, the gap in r²SCAN+rVV10 of a compound with moments on an open d shell can be several times too narrow.", "The magnetic orders were compared without spin–orbit coupling, which is strong on Os, and can change which is lowest.", "r²SCAN+rVV10 can choose the wrong magnetic order, or give one to a crystal that really has none."], "caution": "Some of these results are doubtful; see the notes after them.", "values": {"electron_mass_mₑ": "over 50", "electron_masses_by_direction_mₑ": {"at 14° from [1−11]": "over 50", "at 20° from the normal to the bc plane": "over 50", "at 9° from [011]": "over 50"}, "electron_density_of_states_mass_mₑ": 15, "effective_density_of_conduction_states_at_300_K_per_cm3": 1.5e+21, "distance_to_the_next_conduction_band_of_its_spin_eV": 0.07, "hole_mass_mₑ": 5.1, "hole_masses_by_direction_mₑ": {"at 5° from the normal to the bc plane": 3.3, "at 14° from b": 4.4, "at 12° from c": 18}, "hole_density_of_states_mass_mₑ": 4.9, "effective_density_of_valence_states_at_300_K_per_cm3": 2.7e+20, "distance_to_the_next_valence_band_of_its_spin_eV": 0.38}, "structure": {"cell": {"a": 6.893, "b": 6.356, "c": 7.263, "alpha": 91.02, "beta": 105.78, "gamma": 115.79}, "sites": [["Rb", "1a", 0, 0, 0], ["Os", "1a", 0.7834, 0.2413, 0.4527], ["H", "1a", 0.7716, 0.7298, 0.4471], ["Br", "1a", 0.013, 0.4936, 0.2615], ["Br", "1a", 0.0099, 0.0152, 0.4997], ["Br", "1a", 0.0587, 0.5152, 0.7585], ["Br", "1a", 0.5156, -0.0367, 0.1452], ["Br", "1a", 0.5567, 0.4662, 0.4071], ["Br", "1a", 0.5487, -0.012, 0.6368]], "relaxed_in": "r²SCAN+rVV10", "starting_structure": "a calculated one from the Alexandria database"}, "ground_state": {"method": "r²SCAN+rVV10", "program": "dft", "energy_above_hull_meV_per_atom": 55, "magnetic_order": "antiferromagnetic"}, "notes_on_the_results": {"notes": ["Electrons: 66 mₑ at 14° from [1−11], 80 at 20° from the normal to the bc plane and 130 at 9° from [011], with a harmonic mean of 86. Their density-of-states mass, with all bands and valleys, is 15.3 mₑ. At the edge's own wavevector, the next band of its spin lies 0.24 eV higher. Among the states within 0.1 eV of the edge, that vertical distance falls to about 0.07 eV.", "The gap of these bands, 0.51 eV, is well under HSE06's, 1.54, so their edges may be other states than the real ones, or have other shapes.", "The magnetic cell is twice as large as the crystal's primitive cell. That folds the bands, so the next band can be the same one, brought from another wavevector.", "The remaining notes are on the crystal's structure and ground state.", "The crystal's relaxation moved far from the starting structure.", "By the formula's charges, its Os has four 5d electrons, and in an octahedron spin–orbit coupling usually leaves such an ion with no moment (J = 0). So the real crystal may well have no moments on Os, and no order of them. In our tests K₂OsBr₆ and Ba₂YIrO₆ kept their moments even with the coupling, though both are really non-magnetic (Warzanowski et al., doi:10.1103/PhysRevB.108.125120, 2023; and Hammerath et al., arXiv:1707.06027, 2017)."], "on_the_method": {"known_error": "We have no test on magnets or on bands as narrow as its electrons' and holes', whose masses depend strongly on the functional, and whose real carriers often hop as small polarons."}}, "run_times": {"this_property": ["r²SCAN+rVV10 single point with band energies, 4 runs (18 atoms, 90 k-points, spin-polarised): from 64 s (bands at 52 k-points) to 3.0 min (bands at 320 k-points) on 16 vCPUs (Intel Xeon), summing to 8.7 min.", "BoltzTraP2, band interpolation and Boltzmann transport (18 atoms, 8 bands, 316 irreducible k-points): 2 s on 4 vCPUs (AMD EPYC).", "Together these used 2.3 vCPU-hours."]}}